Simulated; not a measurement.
{"formula": "HfCrZn4", "space_group": "F-43m", "property": "magnetocrystalline anisotropy and orbital moments", "method": {"name": "r²SCAN with spin–orbit coupling, by second variation with a local stand-in for r²SCAN's exchange–correlation kernel in the spins' response", "program": "dft", "known_error": "We haven't tested its orbital moments against measurements."}, "notes": ["Orbital moments are means over a site's atoms, within atomic spheres, in second variation, and positive where parallel to the atom's spin.", "The finest k-mesh has 432 points, with 61 empty bands and a smearing of 0.1 eV.", "The remaining notes are on the crystal's structure and ground state.", "r²SCAN puts the magnetic metals Cr, Fe and Co too low in energy beside many of their compounds, so one that has been made can seem unstable, most of all where that element is among its competing phases.", "r²SCAN can give a metal moments that are too large, or that the real one lacks, and can choose the wrong order."], "values": {"anisotropy_constant_MJ_per_m3": null, "spin_magnetisation_T": 0.26, "orbital_moments_μB": {"spins along a": {"Hf": -0.054, "Cr": -0.054}}}, "structure": {"cell": {"a": 7.096}, "sites": [["Hf", "4a", 0, 0, 0], ["Cr", "4c", 0.25, 0.25, 0.25], ["Zn", "16e", 0.6246, 0.6246, 0.6246]], "relaxed_in": "r²SCAN", "starting_structure": "a calculated one from the Alexandria database"}, "ground_state": {"method": "r²SCAN", "program": "dft", "energy_above_hull_meV_per_atom": 70, "magnetic_order": "ferromagnetic"}, "notes_on_the_results": {"notes": ["Spin–orbit coupling is added to the collinear state by second variation. In r²SCAN the spin moments within atomic spheres are Hf −0.45, Cr 3.12, Zn −0.07 μB.", "The crystal and its order are cubic, so to second order in the coupling no direction is favoured. The fourth-order constant that is left isn't calculated. In a metal it is usually some hundredths of a MJ/m³, but can be much more where an atom has a large orbital moment."]}, "run_times": {"this_property": ["r²SCAN single point with force-theorem magnetic anisotropy (6 atoms, 432 k-points, spin-polarised): 47 s on 4 vCPUs (Intel Xeon)."]}}